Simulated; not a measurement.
{"formula": "C14H2F10N2O2", "space_group": "P2_1/c", "property": "Bader charges", "method": {"name": "r²SCAN+rVV10, with Bader's analysis of the density", "program": "our DFT code", "known_error": "In our tests on over 100 crystals, our DFT code's and VASP's mean charges of an element differed by 0.01 e in the median, and by about 0.3 e at most, in perchlorates, where our DFT code's match a calculation with all the electrons."}, "notes": ["Sites are numbered by element in the order of the structure's list, and are given only where an element's atoms differ by 0.05 e or more.", "A Bader charge is not an oxidation state: in a salt it's usually smaller, and in an alloy it also counts how the atoms share the space.", "Our own script averages the atoms' charges, and gives any maximum of the density on a bond between two like atoms of a non-metal or metalloid to those atoms.", "The remaining notes are on the crystal's structure and ground state.", "In a crystal of molecules, the gap in r²SCAN+rVV10 was typically 35 to 45% narrower than by G₀W₀ in our tests."], "values": {"mean_charges_e": {"C": 0.76, "H": 0.54, "O": -1.22, "N": -1.32, "F": -0.66}, "charges_of_unlike_sites_e": {"C1": 1.57, "C2": 0.63, "C3": 0.54, "C4": 0.65, "C5": 0.64, "C6": 0.68, "C7": 0.64}, "mean_basin_volumes_Å3": {"C": 7.6, "H": 2.3, "O": 16.1, "N": 13.2, "F": 14.8}}, "structure": {"cell": {"a": 10.639, "b": 4.975, "c": 13.972, "beta": 117.35}, "sites": [["C", "4e", 0.0435, 0.0471, 0.4722], ["C", "4e", 0.184, 0.7174, 0.3167], ["C", "4e", 0.1971, 0.6177, 0.9015], ["C", "4e", 0.2682, 0.7495, 0.7661], ["C", "4e", 0.3002, 0.083, 0.4345], ["C", "4e", 0.3651, 0.5405, 0.7965], ["C", "4e", 0.3812, 0.1251, 0.3813], ["H", "4e", 0.0854, 0.6507, 0.462], ["O", "4e", 0.0489, 0.2166, 0.9507], ["N", "4e", 0.1098, 0.6572, 0.9504], ["F", "4e", 0.0863, 0.5244, 0.2814], ["F", "4e", 0.2561, 0.5821, 0.1882], ["F", "4e", 0.3275, 0.2331, 0.5208], ["F", "4e", 0.4429, -0.0018, 0.2461], ["F", "4e", 0.4782, 0.1807, 0.9138]], "relaxed_in": "r²SCAN+rVV10", "starting_structure": "a measured one from the Crystallography Open Database"}, "ground_state": {"method": "r²SCAN+rVV10", "program": "our DFT code", "energy_above_hull_meV_per_atom": 290, "magnetic_order": "none"}, "notes_on_the_results": {"notes": ["The basins leave out 3% of the cell, where the density is under 0.001 electrons per bohr³.", "The remaining notes are on the crystal's structure and ground state.", "Its volume ends 9% smaller than in the measured structure from which it began. The calculation leaves out thermal and zero-point expansion."]}, "run_times": {"this_property": ["Our DFT code, r²SCAN+rVV10 single point with Bader charges (60 atoms, 60 k-points): 49 s on 16 vCPUs (Intel Xeon)."]}}